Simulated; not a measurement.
{"fragment": "B", "formula": "B", "face": "θ-CuAl₂(001)", "about": "Part of a survey of atoms and small clusters of C, B, Si and P, some with N or O, which a precursor or co-reactant might leave in the thermal atomic layer deposition of CuAl2 on itself. The slab was cut from the crystal at rev-vdW-DF2's lattice (a = 6.044, c = 4.870 Å), and is 7.1 Å thick, with its lowest 55% of atoms held and Al outermost. In rev-vdW-DF2 it had the lowest surface energy of 29 endings of 9 low-index faces that aren't polar, each in its smallest cell, at chemical potentials midway between those of the film's equilibria with its two neighbouring solids. In rev-vdW-DF2's tests of this slab with Cl, CO and an adatom, a finer k-mesh than the energies' moved an energy of adsorption by up to 0.07 eV (5.8%), a wider cell (where the site was the same) by 0.02 eV (1.8%), and more held layers by 0.10 eV (8.0%), where the percentages are of those energies' mean size. The film is taken to be this form of the crystal, though it may grow in another, or be amorphous.", "method": "Plane-wave PAW DFT. rev-vdW-DF2 made the structures and vibrations, from starts that learned potentials proposed, and r²SCAN+rVV10, optB88-vdW and RPBE are single points on those structures. optB88-vdW is close kin to rev-vdW-DF2, so their agreement shows little, and RPBE has no dispersion, so it binds large fragments too weakly. A star marks what is adsorbed. Each fragment is alone in its cell on a clean face, where a film that grows is crowded and rough. Energies are electronic, with no zero-point energy unless they say so. The slab is Al64Cu24, with its lowest 48 atoms held, in a cell of 1.46 nm² by 22.5 Å, with a dipole correction. Its k-mesh is 3×3 for structures and 3×3 for energies, which are extrapolated from a Gaussian smearing of 0.2 eV. Each energy had a search for lower electronic states. rev-vdW-DF2's also tested for a magnet, and the other methods have spin only where it found one. Free molecules and solids were relaxed in rev-vdW-DF2 too, in cells and meshes of their own, and each method has one cutoff for them and the slab. Atoms count as bonded within 1.22 times the sum of their covalent radii plus 0.1 Å, and hollows of different stacking aren't told apart. Wavenumbers are with the slab held still, so by the reduced mass the stretch of a bond to one of its atoms is too low, by up to about half where that atom is much the lighter.", "search": "The learned potential PET-MAD relaxed 32 starts, which were made by docking it at random sites. Another learned potential relaxed 48 more starts. DFT relaxed 2 of the proposed structures.", "known_errors": ["Against 9 binding energies of H, O and small molecules on Ru, Rh and Ir, derived from measurements, the mean absolute error was 0.33 eV (29% of the mean size) in rev-vdW-DF2, 0.49 (43%) in r²SCAN+rVV10, 0.33 (29%) in optB88-vdW and 0.29 (25%) in RPBE. In rev-vdW-DF2, all of them were too strong. RPBE's error is mostly that of NH₃ and two alkanes, which it binds too weakly or not at all. In rev-vdW-DF2, 7 differences between them of over 0.2 eV (0.61 on average) were 25% off, and 100% had the right sign. So rev-vdW-DF2 missed our pass mark (0.2 eV and 25%, with differences under 50% off and 85% right in sign). Trends between faces are barely tested. No measured case had a halogen, a precursor or a large ligand, or was on Mo or a compound.", "No measured case had B, Si, P, a bare cluster or a C–C scission, and the error in an energy of formation grows with each atom.", "A random 75 early fragments were searched again, about three times as hard and from another seed. In rev-vdW-DF2 that found a state over 0.1 eV lower (3% of a mean formation energy) in 6 of them, by at most 0.8 eV. The larger ones among them had had about 50 to 65 starts on PET-MAD, where later ones have 112."], "formation_energy_eV": {"reaction": "BH3(g) → B* + 1.5 H2(g)", "rev-vdW-DF2": -0.37, "r²SCAN+rVV10": -0.26, "optB88-vdW": -0.33, "RPBE": -0.33, "range": "0.11 eV, 34% of their mean size (0.11 eV without RPBE)", "signs": "agree"}, "in_rev-vdW-DF2": {"bonded": "B to 4 Al and 1 Cu", "bonds_to_the_slab_Å": {"B1–Cu(s)": [2.08], "B1–Al(s)": [2.17, 2.17, 2.17, 2.17]}, "bader_charge_e": -2.33, "work_function_eV": {"clean": 4.06, "with_it": 4.19}, "d_band_centre_of_the_bonded_atoms_when_clean_eV": -3.8, "largest_move_of_a_slab_atom_Å": 0.45, "wavenumbers_cm-1": "433 511 512", "poses_and_their_eV_above_it_on_the_structures_mesh": [["B to 4 Al and 1 Cu", 0.0], ["B to 4 Al and 2 Cu", 0.23]], "structure_Å": "B1 0.00 0.00 0.91; Cu(s) 0.00 0.00 -1.17; Al(s) -1.84 -1.01 0.36; Al(s) -1.01 1.84 0.36; Al(s) 1.01 -1.84 0.36; Al(s) 1.84 1.01 0.36"}, "run_times": ["a search for a fragment's poses with the learned potential PET-MAD (89 atoms): 82 s on 16 vCPUs (AMD EPYC).", "relaxations with a learned potential, and not DFT (89 atoms): 5 s on one shared H100.", "rev-vdW-DF2 relaxation of a slab, 3 runs (88 to 89 atoms): 45 to 125 s each on 16 vCPUs (AMD EPYC, Intel Xeon).", "rev-vdW-DF2 single point on a slab, with a search for lower electronic states, 3 runs (88 to 89 atoms): 23 to 323 s each on 16 vCPUs (AMD EPYC, Intel Xeon).", "r²SCAN+rVV10 single point on a slab, with a search for lower electronic states, 2 runs (88 to 89 atoms): 96 to 112 s each on 16 vCPUs (AMD EPYC).", "optB88-vdW single point on a slab, with a search for lower electronic states, 2 runs (88 to 89 atoms): 29 to 44 s each on 16 vCPUs (AMD EPYC, Intel Xeon).", "RPBE single point on a slab, with a search for lower electronic states, 2 runs (88 to 89 atoms): 25 to 28 s each on 16 vCPUs (AMD EPYC).", "rev-vdW-DF2 force constants of an adsorbate by finite differences in the DFT code (89 atoms): 413 s on 16 vCPUs (Intel Xeon)."]}